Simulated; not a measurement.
{"material": "amorphous B₄₅Al₃₂P₂₃ oxide", "nominal_atomic_percent": {"Al": 11.72, "B": 16.48, "O": 63.37, "P": 8.42}, "how_its_cells_were_made": "The learned potential PET-MAD-S 1.6 cooled 6 melts of about 98 atoms (starting temperature 3700 to 4200 K) at 100 to 120 K/ps, with its pressure corrected to DFT's, to 45% of their starting temperature, and then to 300 K in a few ps. VASP, in r²SCAN+rVV10 without spin, then relaxed each glass's atoms and volume at 0 K. Springs kept the hot anions from pairing. So fast a quench leaves more disorder than a real glass has, and the composition may really crystallise or unmix.", "cell": "Number 3 of 6. One cell's values scatter about the glass's.", "atoms_in_the_cell": {"Al": 12, "B": 16, "O": 62, "P": 8}, "structure": {"method": "A learned potential's quench, last relaxed in r²SCAN+rVV10 by our DFT code.", "cubic_cell_side_angstrom": 10.815, "positions_angstrom": {"Al": [[4.93, 2.45, 0.95], [10.17, 8.38, 0.57], [5.47, 5.7, 2.13], [9.58, 8.93, 8.49], [7.92, 6.06, 7.85], [10.73, 4.01, 8.49], [0.16, 1.67, 4.6], [1.54, 7.4, 5.07], [7.28, 9.67, 4.85], [2.98, 2.36, 4.87], [4.65, 5.8, 7.58], [8.08, 10.63, 0.13]], "B": [[7.66, 2.74, 0.33], [2.92, 3.62, 7.8], [7.2, 8.5, 7.24], [1.93, 2.06, 7.06], [3.38, 4.76, 0.81], [7.82, 6.95, 1.01], [1.05, 8.08, 9.65], [9.55, 3.99, 3.91], [2.25, 0.01, 8.52], [8.43, 5.04, 10.19], [2.05, 0.65, 2.52], [2.84, 0.78, 0.07], [1.16, 9.09, 2.84], [5.28, 0.21, 10.15], [8.96, 1.79, 9.14], [5.38, 10.0, 7.92]], "O": [[8.27, 1.17, 8.08], [8.05, 6.28, 10.6], [8.27, 7.85, 7.88], [10.02, 2.5, 8.91], [2.17, 0.53, 9.76], [0.88, 8.95, 10.67], [8.91, 4.99, 8.86], [9.18, 9.56, 10.09], [1.61, 3.12, 8.08], [2.37, 8.66, 6.0], [2.21, 1.04, 1.23], [10.79, 4.75, 6.87], [1.35, 7.96, 3.47], [4.91, 0.07, 8.83], [4.52, 6.07, 3.56], [4.51, 9.64, 6.88], [7.84, 2.38, 1.83], [2.06, 5.27, 0.96], [3.53, 3.42, 0.79], [6.32, 2.67, 10.8], [10.32, 0.22, 3.78], [8.61, 5.79, 6.25], [7.74, 0.18, 5.9], [6.25, 6.0, 8.07], [0.2, 7.99, 8.59], [3.52, 4.67, 8.3], [8.38, 3.94, 0.14], [2.51, 5.97, 5.07], [3.34, 2.66, 6.86], [3.77, 7.38, 7.66], [3.5, 3.88, 4.19], [4.26, 0.91, 0.06], [6.94, 8.37, 5.94], [10.18, 2.88, 3.66], [9.82, 1.55, 6.06], [6.7, 2.16, 4.05], [6.57, 9.41, 8.07], [6.88, 6.58, 1.88], [4.43, 1.3, 4.83], [8.16, 4.15, 3.66], [8.72, 10.73, 1.8], [4.74, 5.28, 5.89], [2.58, 9.44, 8.41], [9.7, 10.15, 7.23], [8.42, 1.53, 10.41], [8.59, 8.03, 1.23], [2.02, 10.11, 2.77], [1.93, 0.69, 7.41], [10.64, 9.24, 2.21], [1.4, 2.25, 5.74], [8.63, 9.24, 3.82], [0.59, 4.82, 9.85], [10.79, 6.63, 0.66], [6.35, 10.56, 10.76], [10.81, 7.02, 5.8], [1.9, 6.95, 9.89], [10.16, 5.1, 4.45], [5.98, 3.95, 2.44], [1.9, 1.53, 3.55], [5.0, 1.41, 2.41], [4.39, 5.64, 0.81], [6.09, 10.51, 3.88]], "P": [[8.92, 0.58, 6.77], [10.08, 5.68, 5.89], [1.11, 5.91, 10.76], [7.2, 3.18, 2.94], [9.5, 10.11, 2.93], [3.28, 8.72, 7.2], [3.83, 5.3, 4.68], [5.5, 1.09, 3.79]]}}, "density": {"method": "The volume that VASP's r²SCAN+rVV10 gave after the learned potential's quench.", "known_error": "It was 4% from the measured density (root mean square) in 45 oxide glasses and dense films.", "g_per_cm3": 2.28}, "thermal_conductivity": {"method": "Calculated by the harmonic theory of Allen and Feldman, in r²SCAN+rVV10 without spin, by our plane-wave PAW DFT code. That relaxed the cell's atoms again at its volume, to 0.003 eV/Å, and found its force constants by perturbation theory, at 500 eV and Γ. They were interpolated to 4×4×4 wavevectors, with the long-ranged forces of the Born charges. A mode's diffusivity sums its couplings to the others by the heat flux, and we gave that sum's delta function a Gaussian's standard deviation of 1.8 meV, which is four spacings of the lower half of the modes. The modes have Bose–Einstein statistics, and the structure is frozen at every temperature. Anharmonicity, the long free paths of sound waves, any electrons' heat and a film's interfaces are left out.", "known_error": "It usually reads low, and it failed its check on films. For about 55 bulk oxide glasses at room temperature, it gave a median 0.8 of the measured value, and 0.65 to 1.1 for eight in ten. About a quarter of those were measured as diffusivities, which we multiplied by our own heat capacities. For 19 oxide and nitride films the median was 0.8 too, but that range was 0.5 to 1.6, and it predicted the changes between one laboratory's films no better than assuming none. In–Zn and In–Ga–Zn oxides read 0.45 to 0.75, and no oxide of Hf or Zr could be checked. Other temperatures are nearly unchecked, and the cold values can be much lower still, as Si₃N₄'s was at 100 K.", "at_300_k_w_per_m_k": 0.745, "along_x_y_and_z_at_300_k_w_per_m_k": [0.779, 0.709, 0.746], "by_temperature_w_per_m_k": {"100 K": 0.379, "150 K": 0.516, "200 K": 0.615, "250 K": 0.688, "300 K": 0.745, "400 K": 0.825, "500 K": 0.879, "600 K": 0.915}}, "dielectric_response": {"method": "Perturbation theory in r²SCAN+rVV10 by our DFT code, on a shifted 2×2×2 mesh, with the ions' part from the harmonic modes at Γ. One soft mode can dominate that part in a cell.", "known_error": "These weren't themselves checked against measurements. In 356 oxide cells both constants were a median 2% above those of a method in VASP, whose static constant erred by about 25% against measured oxides. That one was 1.6 to 1.8 times too high for five of nine films with much La or Zr, and only 0.4 to 0.6 of the four highest measured constants, those of Nb₂O₅, SrTa₂O₆, LaLuO₃ and a bismuth borate.", "electronic_dielectric_constant": 2.26, "static_dielectric_constant": 4.74, "mean_born_charges_e": {"Al": 2.83, "B": 2.26, "O": -1.58, "P": 3.46}}, "run_times": ["r²SCAN+rVV10 relaxation, perturbation theory with a field and Allen–Feldman sums in our DFT code (98 atoms): 353 s on 16 vCPUs (AMD EPYC)."]}